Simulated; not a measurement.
{"formula": "Sr2IrO4", "space_group": "I4_1/acd", "property": "dilute substitutional solute", "of": {"solute": "La"}, "method": {"name": "r²SCAN supercell, relaxed in a fixed cell and corrected for its strain", "program": "dft", "known_error": "In pure non-magnetic metals, plain r²SCAN missed 22 measured heats of solution by 0.13 eV on average and up to 0.5, 32 changes of volume by 0.6 Å³ and up to 3.8, with transition metals' the worst, and 18 bindings with a vacancy by 0.07 eV and up to 0.2, and all three heats at saturation were 0.3 to 0.7 eV too high; no compound was checked; no magnet was checked in this functional."}, "notes": ["One atom of La took the place of one of Sr or Ir or O in a ferromagnetic supercell of 112 atoms that repeats every 10.9 Å, and the atoms were relaxed in the fixed cell. Each of four unlike sites was calculated.", "An element's sites are numbered in the order in which the structure lists them.", "The values leave out spin–orbit coupling.", "The remaining notes are on the crystal's structure and ground state.", "Without a U, r²SCAN can turn an insulating oxide or halide with moments into a metal.", "The magnetic orders were compared without spin–orbit coupling, which is strong on Ir, and can change which is lowest.", "r²SCAN can give a metal moments that are too large, or that the real one lacks, and can choose the wrong order."], "caution": "The crystal's structure or ground state is in some doubt; see the notes after the results.", "structure": {"origin_choice": 2, "cell": {"a": 5.475, "c": 25.923}, "sites": [["Sr", "16d", 0, 0.25, 0.0504], ["Ir", "8a", 0, 0.25, 0.375], ["O", "16d", 0, 0.25, 0.2952], ["O", "16f", 0.1963, 0.4463, 0.125]], "relaxed_in": "r²SCAN", "starting_structure": "a measured one from the Crystallography Open Database"}, "values": {"replaces": "Sr", "heat_of_solution_from_its_element_eV": -6.41, "chemical_potential_of_the_replaced_atom_for_that_heat_from_its_element_eV": -4.46, "heat_of_solution_at_saturation_eV": 0.38, "change_of_volume_Å3_per_solute_atom": 2.1}, "ground_state": {"method": "r²SCAN", "program": "dft", "energy_above_hull_meV_per_atom": 7, "magnetic_order": "ferromagnetic", "kind_of_order_is_decided_in_this_method": false}, "notes_on_the_results": {"notes": ["Its heat of solution on Sr is −6.41 eV, counted from double hcp La (space group P6_3/mmc), so dissolving it gives off heat. That is for the growth of the host that favours the solute most, with a chemical potential, counted from the element at 0 K, of −4.46 eV for Sr, in equilibrium with solid Sr₄IrO₆ from the Materials Project and solid Sr₃IrO₆ (structure by analogy). The heat would be −4.51 eV on Ir, 0.63 eV on O2 and 2.68 eV on O1, in the growth that favours each. So those differences needn't be site preferences. The La prefers the site of Sr to that of Ir by 1.90 eV where the host is grown poorest in Sr or Ir, and the site of Sr to that of Ir by 1.93 eV where it is poorest in O. At saturation the heat on Sr is 0.38 eV, with chemical potentials, counted from the elements at 0 K, of −6.76 eV for La and −4.43 eV for Sr, in equilibrium with elemental Ir, solid Sr₄IrO₆ from the Materials Project and solid La₂O₃ from the Materials Project. The higher the heat at saturation, the less dissolves.", "With the La on Sr, relaxing moves the nearest atoms: 7 O by 0.08 Å inwards on average. The La ends 0.02 Å off the site, and as nearest neighbours has 7 O at 2.40 to 2.65 Å. By the cell's stress and the host's bulk modulus, each atom of La would swell the crystal by 2.1 Å³, or 15% of a mean atom's volume. The La has next to no moment. It changes the crystal's net moment by −1.02 μB.", "On Ir the La would change the volume by +25.5 Å³, and has 6 O at 2.21 to 2.33 Å. On O1 it would change the volume by +25.7 Å³, ends 1.93 Å off the site, and has 4 O at 2.24 to 2.42 Å.", "With the La on O2, a check fails. Of the 69 atoms over 5.1 Å away, it moves 4 by more than the 0.5 Å that is allowed. The largest such move is Sr's 0.66 Å, so the supercell may be too small for it, or the crystal unstable. That bears only on a much dearer site's figure.", "No site between the atoms was calculated. Each cell was relaxed again after the La had been pushed 0.3 Å off its place, so that no symmetry could hold it. That lowered the cell's energy by 4.20 eV for the lone La on O2 and 0.07 eV for the lone La on O1, and the results above are for those forms. A lower form may still have been missed. Zero-point motion and the entropy of vibrations are left out.", "The remaining notes are on the crystal's structure and ground state.", "The magnetic order is undecided, since the lowest states are too close to rank with confidence.", "The Ir ions lie on a symmetry axis and, by a rough count from the net moment, may have their d level partly filled. Uniform strains that split it led to no clearly lower state, but no run started from a Jahn–Teller distortion that alternates from ion to ion. So r²SCAN could have missed a gap that needs such a distortion, or an order of the orbitals or charges.", "The ground state's Fermi level lies about 0.7 eV below a gap of about 0.8 eV, with 4 holes between them for every 28 atoms.", "Spin–orbit coupling takes the ground state's largest spin moment from 0.46 to 0.09 μB."]}, "run_times": {"this_property": ["Choice of a supercell, 2 runs: 1 to 2 s each on 16 vCPUs (AMD EPYC).", "r²SCAN single point (28 atoms, 384 k-points, spin-polarised): 78 s on 16 vCPUs (AMD EPYC).", "r²SCAN single point, 2 runs (28 atoms, 384 k-points, spin-polarised): 63 to 76 s each on 16 vCPUs (AMD EPYC).", "r²SCAN single point, 7 runs (112 atoms, 96 k-points, spin-polarised): 7.3 to 11 min each on 32 vCPUs (AMD EPYC), summing to 63 min.", "r²SCAN relaxation in a fixed cell, 14 runs (112 atoms, 12 k-points, spin-polarised): from 3.0 min (6 steps) to 24 min (36 steps) on 16 vCPUs, summing to 99 min.", "Together these used 61 vCPU-hours.", "Its runs, timed or not, include those on the perfect crystal, but not any shared ones behind its elements' energies and its competing phases."]}}